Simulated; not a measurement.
{"formula": "KNaRuCl6", "space_group": "P-31c", "property": "Bader charges", "method": {"name": "r²SCAN+rVV10, with Bader's analysis of the density", "program": "our DFT code", "known_error": "In our tests on over 100 crystals, our DFT code's and VASP's mean charges of an element differed by 0.01 e in the median, and by about 0.3 e at most, in perchlorates, where our DFT code's match a calculation with all the electrons."}, "notes": ["A Bader charge is not an oxidation state: in a salt it's usually smaller, and in an alloy it also counts how the atoms share the space.", "Our own script averages the atoms' charges, and gives any maximum of the density on a bond between two like atoms of a non-metal or metalloid to those atoms.", "The remaining notes are on the crystal's structure and ground state.", "Without a U, the gap in r²SCAN+rVV10 of a compound with moments on an open d shell can be several times too narrow.", "r²SCAN+rVV10 can choose the wrong magnetic order, or give one to a crystal that really has none."], "caution": "The crystal's structure or ground state is in some doubt; see the notes after the results.", "structure": {"cell": {"a": 6.773, "c": 12.439}, "sites": [["K", "2b", 0, 0, 0], ["Na", "2c", "1/3", "2/3", 0.25], ["Ru", "2d", "2/3", "1/3", 0.25], ["Cl", "12i", 0.0468, 0.3921, 0.6406]], "relaxed_in": "r²SCAN+rVV10", "starting_structure": "a calculated one from the Alexandria database"}, "values": {"mean_charges_e": {"K": 0.87, "Na": 0.88, "Ru": 1.46, "Cl": -0.54}, "mean_basin_volumes_Å3": {"K": 21.3, "Na": 9.2, "Ru": 12.5, "Cl": 33.1}}, "ground_state": {"method": "r²SCAN+rVV10", "program": "our DFT code", "energy_above_hull_meV_per_atom": 58, "magnetic_order": "antiferromagnetic"}, "notes_on_the_results": {"notes": ["The basins leave out 2% of the cell, where the density is under 0.001 electrons per bohr³.", "The remaining notes are on the crystal's structure and ground state.", "A distortion to a lower symmetry strains the crystal by up to 0.3% and shifts atoms by up to 0.03 Å, which is averaged out in the structure that is given.", "The ground state leaves out spin–orbit coupling, which is strong on Ru, and can change or remove the moments, and with them the order and any gap."]}, "run_times": {"this_property": ["Our DFT code, r²SCAN+rVV10 single point with Bader charges (36 atoms, 48 k-points, spin-polarised): 3.7 min on 16 vCPUs (Intel Xeon)."]}}